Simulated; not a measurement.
{"formula": "Ti6Ni5Pd", "space_group": "C2/m", "property": "electric field gradients and quadrupole couplings", "method": {"name": "r²SCAN", "program": "our DFT code", "known_error": "In our tests on 74 crystals, none a known magnet or with a U, 83 quadrupole couplings lay typically 10% from the measured ones, but small ones can be far off, and in four salts with nearly degenerate d orbitals Fe's Mössbauer splittings were mostly 1.6 to 3 times too large."}, "notes": ["The gradients are for atoms at rest. Vzz is the tensor's principal value of largest size. A coupling is the size of eQVzz/h, for the isotope's tabulated quadrupole moment Q (Stone, IAEA, INDC(NDS)-0833, 2021). A site's number counts its element's sites in the structure's order.", "The gradient at Pd is what is left of large parts that cancel. In our repeats of gradients over 0.3 × 10²¹ V/m² that passed our other checks, our DFT code's and VASP's sizes differed by over a quarter at 3 of 36 sites of Pd and 12 of 55 of Pt.", "The gradients are those of the magnetic state, whose order, uneven filling of the orbitals or slight distortion can give a site a gradient or an asymmetry that the structure's symmetry forbids. Where it makes a site's atoms differ, the largest is given. An NQR line leaves out the hyperfine field of that order, which would split it."], "caution": "Some of these results are doubtful; see the notes after them.", "structure": {"cell": {"a": 13.328, "b": 5.867, "c": 4.471, "beta": 109.36}, "sites": [["Ti", "4g", 0, 0.2436, 0], ["Ti", "8j", 0.1779, 0.2464, 0.7176], ["Ni", "2c", 0, 0, 0.5], ["Ni", "4i", 0.1579, 0, 0.2406], ["Ni", "4i", 0.3392, 0, 0.7586], ["Pd", "2d", 0, 0.5, 0.5]], "relaxed_in": "r²SCAN", "starting_structure": "a calculated one from the Alexandria database"}, "values": {"sites": {"Ti1": {"Vzz_1e21_V_per_m2": 1.2, "asymmetry": 0.7, "Vzz_axis": "at 61° to its shortest bond (to Ni)", "isotope": "49Ti", "quadrupole_coupling_size_MHz": 7.16, "highest_NQR_line_MHz": 1.45}, "Ti2": {"Vzz_1e21_V_per_m2": -1.28, "asymmetry": 0.64, "Vzz_axis": "towards a neighbouring Ti", "isotope": "49Ti", "quadrupole_coupling_size_MHz": 7.63, "highest_NQR_line_MHz": 1.56}, "Ni1": {"Vzz_1e21_V_per_m2": 1.76, "asymmetry": 0.17, "isotope": "61Ni", "quadrupole_coupling_size_MHz": 6.9, "highest_NQR_line_MHz": 3.47}, "Ni2": {"Vzz_1e21_V_per_m2": -2.24, "asymmetry": 0.91, "isotope": "61Ni", "quadrupole_coupling_size_MHz": 8.78, "highest_NQR_line_MHz": 4.96}, "Ni3": {"Vzz_1e21_V_per_m2": 2.08, "asymmetry": 0.88, "isotope": "61Ni", "quadrupole_coupling_size_MHz": 8.16, "highest_NQR_line_MHz": 4.58}, "Pd": {"Vzz_1e21_V_per_m2": -5.34, "asymmetry": 0.26, "isotope": "105Pd", "quadrupole_coupling_size_MHz": 85.1, "highest_NQR_line_MHz": 25.2}}}, "ground_state": {"method": "r²SCAN", "program": "our DFT code", "energy_above_hull_meV_per_atom": 50, "magnetic_order": "antiferromagnetic", "kind_of_order_is_decided_in_this_method": false}, "notes_on_the_results": {"notes": ["The gradient at Ni1, Ni2 and Ni3 is less sure than the known error says. In our repeats of gradients over 0.3 × 10²¹ V/m² that passed our other checks, our DFT code's and VASP's sizes differed by over a quarter at 17 of 48 sites of Ni and 12 of 44 of Ir, against 4% of all others.", "At Ni1, Ni2, Ni3 and Pd, a coarser mesh of k-points may change the gradient by up to a quarter, or by 0.04 × 10²¹ V/m² where it is small.", "Where the asymmetry is near 1, Vzz's sign and axis say little.", "The remaining notes are on the crystal's structure and ground state.", "The crystal's relaxation began in space group Immm with 12 atoms in the primitive cell, and didn't keep that symmetry.", "The magnetic order is undecided, since the lowest states are too close to rank with confidence. DFT often gives a metal weak moments that the real one lacks, so this one's may not be real."]}, "run_times": {"this_property": ["Our DFT code, r²SCAN single point with electric field gradients, 2 runs (24 atoms, spin-polarised): 3.1 min (288 k-points) and 25 min (576 k-points) on 16 vCPUs (AMD EPYC)."]}}